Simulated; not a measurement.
{"formula": "C16H2Br2F10N4", "space_group": "P-1", "property": "refractive index and optical absorption", "method": {"name": "r²SCAN+rVV10 by independent particles, moved to HSE06's gap, without excitons, local fields, phonons or spin–orbit coupling", "program": "dft", "known_error": "In our tests on three crystals of molecules or rare-gas atoms the refractive index was 6 to 9% too high, partly because their relaxed cells are denser than the measured ones."}, "notes": ["Local fields, which are strong in a molecule or a molecular ion, would lower the index most along its bonds, and can halve the birefringence.", "The onsets rest on HSE06's gap, which is too narrow in such crystals, and leave out excitons, which lower a real edge and so take back much of that error, or reverse it. In our two tests, that gap lay 0.3 and 0.4 eV above the measured edge of absorption.", "Coordinates of k are in the reciprocal axes of the conventional cell.", "The remaining notes are on the crystal's structure and ground state.", "In a crystal of molecules, the gap in r²SCAN+rVV10 was typically 35 to 45% narrower than by G₀W₀ in our tests."], "structure": {"cell": {"a": 4.827, "b": 8.523, "c": 10.096, "alpha": 90.64, "beta": 93.46, "gamma": 103.4}, "sites": [["C", "2i", 0.0198, 0.1966, 0.3119], ["C", "2i", 0.0793, 0.9731, 0.4527], ["C", "2i", 0.1329, 0.0576, 0.334], ["C", "2i", 0.138, 0.7528, 0.596], ["C", "2i", 0.1907, 0.8354, 0.4727], ["C", "2i", 0.3245, 0.6953, 0.0628], ["C", "2i", 0.374, 0.8747, 0.2716], ["C", "2i", 0.4702, 0.1872, 0.8372], ["H", "2i", 0.0603, 0.2584, 0.2196], ["N", "2i", 0.2844, 0.0068, 0.2424], ["N", "2i", 0.3398, 0.7859, 0.3797], ["Br", "2i", 0.293, 0.5741, 0.6291], ["F", "2i", 0.123, 0.7645, 0.0109], ["F", "2i", 0.1977, 0.562, 0.1243], ["F", "2i", 0.2814, 0.2688, 0.7842], ["F", "2i", 0.3253, 0.0646, 0.9063], ["F", "2i", 0.4679, 0.6539, 0.9648]], "relaxed_in": "r²SCAN+rVV10", "starting_structure": "a measured one from the Crystallography Open Database"}, "values": {"refractive_index_at_long_wavelengths": 1.88, "electronic_permittivity": 3.54, "refractive_index_at_589_nm": 2.02, "refractive_index_at_589_nm_by_polarisation": {"at 48° from a": 1.54, "at 38° from c": 2.03, "at 42° from a": 2.4}, "birefringence_at_long_wavelengths": 0.633, "birefringence_at_589_nm": 0.857, "abbe_number": 5.1, "onset_of_direct_absorption_at_1_per_μm_eV": 2.78, "onset_above_band_gap_eV": 0.03, "onset_of_direct_absorption_at_10_per_μm_eV": 2.79, "direct_absorption_at_589_nm_per_μm": 0, "efficiency_of_an_ideal_solar_cell_0.5_μm_thick_by_direct_absorption_percent": 7.3}, "ground_state": {"method": "r²SCAN+rVV10", "program": "dft", "energy_above_hull_meV_per_atom": 194, "magnetic_order": "none"}, "notes_on_the_results": {"notes": ["Every transition is moved up by 0.66 eV, which makes the least direct gap 2.78 eV, as in HSE06. The band gap in HSE06 is 2.75 eV, and without phonons nothing is absorbed between the two.", "The transition across r²SCAN+rVV10's least direct gap, at a point near k = (−0.48, 0.3, 0.1), is weak: its Kane energy 2|p|²/m is 0.55 eV, as a mean over polarisations. The first transition at that point whose mean Kane energy is 1 eV or more lies 2.16 eV higher. But absorption is strong just above that gap, so the transition across the least direct gap doesn't describe the edge.", "Some polarisation reaches 1 per μm at 2.78 eV, and at 3.17 eV all of them do, a spread of 0.39 eV. The first polarisation lies at 30° from a and the last at 34° from c, 89° apart.", "Up to 10 eV, the mean ε₂, smoothed by 0.1 eV, has 6 peaks, of which the lowest in energy and the most prominent are 2.7 at 3.4 eV, 4.1 at 5.2 eV, 1.3 at 7.6 eV and 2.3 at 9.7 eV.", "Sunlight (AM1.5G) offers 3.5 mA/cm² above the band gap of 2.75 eV, of which a film 500 nm thick on a mirror, with no reflection at its front, absorbs 3.2. With only the radiative loss of a perfect absorber with that gap, a film's efficiency would be 7.3%."]}, "run_times": {"this_property": ["HSE06 single point with band energies (34 atoms, 30 k-points, bands at 9 k-points): 36 s on 32 vCPUs (Intel Xeon).", "r²SCAN+rVV10 single point with independent-particle optics (34 atoms, 48 k-points, 12-point k-mesh for the optics, 177 bands, k·p interpolation between the k-points): 31 s on 16 vCPUs (Intel Xeon).", "r²SCAN+rVV10 single point with independent-particle optics (34 atoms, 48 k-points, 1 k-point for the optics, 47 empty bands): 24 s on 16 vCPUs (Intel Xeon).", "Together these used 34 vCPU-minutes."]}}